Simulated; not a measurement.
{"formula": "VS2", "space_group": "P-3m1", "property": "dilute substitutional solute", "of": {"solute": "Cu"}, "method": {"name": "r²SCAN+rVV10 supercell, relaxed in a fixed cell and corrected for its strain", "program": "dft", "known_error": "In pure non-magnetic metals, plain r²SCAN missed 22 measured heats of solution by 0.13 eV on average and up to 0.5, 32 changes of volume by 0.6 Å³ and up to 3.8, with transition metals' the worst, and 18 bindings with a vacancy by 0.07 eV and up to 0.2, and all three heats at saturation were 0.3 to 0.7 eV too high; no compound was checked; no magnet was checked in this functional."}, "notes": ["One atom of Cu took the place of one of V or S in a ferromagnetic supercell of 54 atoms that repeats every 9.8 Å, and the atoms were relaxed in the fixed cell. Each of two unlike sites was calculated.", "The remaining notes are on the crystal's structure and ground state.", "A real form can lie above another if it is made at high pressure or temperature. DFT can also misrank two forms, as r²SCAN puts rutile above anatase, and hcp Co above bcc.", "r²SCAN+rVV10 can give a metal moments that are too large, or that the real one lacks, and can choose the wrong order."], "caution": "Some of these results are doubtful; see the notes after them.", "values": {"replaces": "V", "heat_of_solution_from_its_element_eV": 0.66, "chemical_potential_of_the_replaced_atom_for_that_heat_from_its_element_eV": -3.08, "heat_of_solution_at_saturation_eV": 1.44, "change_of_volume_Å3_per_solute_atom": 0.0, "solute_moment_μB": -0.4}, "structure": {"cell": {"a": 3.257, "c": 5.747}, "sites": [["V", "1a", 0, 0, 0], ["S", "2d", "1/3", "2/3", 0.2472]], "relaxed_in": "r²SCAN+rVV10", "starting_structure": "a calculated one from the Materials Project"}, "ground_state": {"method": "r²SCAN+rVV10", "program": "dft", "energy_above_hull_meV_per_atom": 27, "magnetic_order": "ferromagnetic", "kind_of_order_is_decided_in_this_method": false}, "notes_on_the_results": {"notes": ["Its heat of solution on V is 0.66 eV, counted from fcc Cu (space group Fm-3m). By these energies the host lies above a mixture of other phases, and so can't grow in equilibrium. The conditions that those would set stand in for its growth, with a chemical potential, counted from the element at 0 K, of −3.08 eV for V. The heat would be 1.80 eV on S. At saturation the heat on V is 1.44 eV, with chemical potentials, counted from the elements at 0 K, of −0.78 eV for Cu and −3.08 eV for V, in equilibrium with solid V₅S₈ from the Materials Project and solid CuV₄S₈ from Alexandria. That heat depends on how stable solid CuV₄S₈ really is, for which only a predicted structure was used. The higher the heat at saturation, the less dissolves. The host lies 27 meV per atom above its competing phases of other formulas, and is taken as level with them for the chemical potentials, which is a convention: setting them by the host and some of those phases could move a heat by many times that much.", "With the Cu on V, relaxing moves the nearest atoms: 6 S by 0.01 Å inwards. The Cu stays on the site, and as nearest neighbours has 6 S at 2.35 Å. By the cell's stress and the host's bulk modulus, each atom of Cu would hardly change the crystal's volume, by 0.0 Å³. The Cu has a moment of 0.38 μB, against the host's. It changes the crystal's net moment by −3.31 μB.", "On S the Cu would change the volume by −0.2 Å³, has next to no moment, and has 3 V at 2.74 to 2.77 Å and 9 S at 3.14 to 3.25 Å.", "No site between the atoms was calculated. Each cell was relaxed again after the Cu had been pushed 0.3 Å off its place, so that no symmetry could hold it. That lowered the cell's energy by 0.02 eV for the lone Cu on S, and the results above are for that form. A lower form may still have been missed. Zero-point motion and the entropy of vibrations are left out.", "Only the neutral solute was calculated. The host's bands only touch or overlap slightly, so the real crystal may have a gap, and a charged solute may then cost less.", "The remaining notes are on the crystal's structure and ground state.", "Another structure of this formula, one from the Materials Project in space group P6_3/mmc, lies 13 meV per atom below the crystal.", "The magnetic order is undecided, since the lowest states are too close to rank with confidence.", "The V ions lie on a symmetry axis and, by a rough count from the net moment, may have their d level partly filled, and no run started from a Jahn–Teller distortion that alternates from ion to ion. So r²SCAN+rVV10 could have missed a gap that needs such a distortion, or an order of the orbitals or charges.", "The ground state's bands, in r²SCAN+rVV10, touch or overlap only slightly, and that functional can close a real gap."]}, "run_times": {"this_property": ["Choice of a supercell: 4 s on 16 vCPUs (AMD EPYC).", "r²SCAN+rVV10 single point (3 atoms, 2,592 k-points, spin-polarised): 26 s on 16 vCPUs (AMD EPYC).", "r²SCAN+rVV10 single point, 13 runs (spin-polarised): from 23 s (54 atoms, 18 k-points) to 5.3 min (54 atoms, 144 k-points) on 16 vCPUs (AMD EPYC), summing to 21 min.", "r²SCAN+rVV10 relaxation in a fixed cell, 7 runs (54 atoms, 18 k-points, spin-polarised): from 28 s (4 steps) to 2.4 min (8 steps) on 16 vCPUs (AMD EPYC), summing to 9.2 min.", "Together these used 8.2 vCPU-hours.", "Its runs, timed or not, include those on the perfect crystal, but not any shared ones behind its elements' energies and its competing phases."]}}